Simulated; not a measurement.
{"formula": "Ni3CuZn4", "space_group": "I4/mmm", "property": "optical response and colour of a metal", "method": {"name": "r²SCAN", "program": "dft", "known_error": "In our tests on 21 metals, its reflectance near 633 nm missed the measured one by 4 percentage points in the median, but by 19 to 28 in copper, TiN and AuAl₂, and in an earlier test by 38 in VN."}, "notes": ["The spectrum is that of independent particles, without local fields or spin–orbit coupling. The free electrons' damping isn't calculated, but taken as 0.1 eV. The transitions between bands are smeared by 0.1 eV, and their lifetimes, which would smooth peaks and dips, are left out.", "A reflectance is a flat surface's at normal incidence, and the colour is that of its mirror reflection in daylight. They and ε are means over polarisations. The film is free-standing and has that mean ε, and the sunlight is AM1.5G. The sphere is far smaller than the wavelength, and a value for a range is a mean over photon energy. The dip is the lowest clear local minimum from 390 to 750 nm, and its place is only rough.", "The lowest plasmon is taken as the first energy at which ε₁ rises through zero with an ε₂ under 2, or under 5 if that zero is sharp. The strongest peak of energy loss can lie far higher. Over 8 eV ε₁ often grazes zero, so the plasmon can be many eV wide, and another zero could have counted. Its energy hasn't been tested against measurement."], "caution": "The crystal's structure or ground state is in some doubt; see the notes after the results.", "values": {"unscreened_plasma_energy_of_free_electrons_eV": 6.6, "least_unscreened_plasma_energy_over_polarisations_eV": 5.87, "polarisation_of_plasmon_and_onset": "along c", "lowest_plasmon_eV": 11.58, "interband_onset_eV": null, "reflectance_percent": {"450 nm": 40, "550 nm": 53, "633 nm": 60, "650 nm": 62}, "permittivity_at_633_nm": {"ε1": -7.3, "ε2": 12}, "dip_in_reflectance": {"wavelength_nm": 420, "reflectance_percent": 36}, "interband_ε2": {"0.5 eV": 37, "0.75 eV": 27, "1 eV": 20, "1.25 eV": 18, "1.5 eV": 17, "2 eV": 11, "3 eV": 8.6, "5 eV": 6.5}, "plasmonic_quality_−ε1/ε2_at_633_nm": 0.6, "colour_CIELAB": {"L*": 78, "a*": 0, "b*": 14, "C*": 14}, "sunlight_absorbed_by_an_opaque_piece_percent": 35, "daylight_through_a_10_nm_film_percent": 36, "width_of_hyperbolic_range_eV": 0.0, "absorption_of_a_small_sphere_in_water_um2_per_um3": {"400 to 700 nm": 22, "700 to 1350 nm": 5.2}, "mean_interband_ε2_from_800_to_2500_nm": 23}, "structure": {"cell": {"a": 3.741, "c": 13.46}, "sites": [["Ni", "2a", 0, 0, 0], ["Ni", "4e", 0, 0, 0.2487], ["Cu", "2b", 0, 0, 0.5], ["Zn", "8g", 0, 0.5, 0.1275]], "relaxed_in": "r²SCAN", "starting_structure": "a calculated one from the Alexandria database"}, "ground_state": {"method": "r²SCAN", "program": "dft", "energy_above_hull_meV_per_atom": 3, "magnetic_order": "none"}, "notes_on_the_results": {"notes": ["The free electrons' plasma energy is 6.60 eV (5.9 across c and 7.9 along c). The plasmon is given for light polarised along c, where the crystal conducts best. With the transitions between bands, the lowest plasmon lies at 11.58 eV, where that polarisation's ε₁ rises through zero and ε₂, with the free electrons' part, is 1.7.", "Up to 8 eV, the mean ε₂ of the transitions between bands has a local peak of 14 at 3.5 eV. For light polarised along c, the ε₂ of the transitions between bands is already over 1 at 0.3 eV, the lowest energy that is looked at, so no onset is given. A clear window, in which it stays under 1 just above the plasmon, is looked for only where the plasmon lies under 5 eV.", "At 633 nm, by axis, ε is −4.9 + 12i across c and −12 + 13i along c. Depending on the polarisation, it reflects 55% across c and 70% along c, a contrast of 14 points by the unrounded values.", "Between 0.5 and 5 eV, a small sphere of it in water absorbs with its most prominent peak at 2.64 eV, where its cross-section for each volume is 29 μm² per μm³ and ε is 0.09 + 8.2i for the polarisation that absorbs most. By 5 eV that cross-section has risen further, to 76. The sphere's plasmon needs ε₁ near −3.5 and a small ε₂.", "From 2.64 eV to 3.63 eV, ε₁ is negative for one polarisation and positive for another. But to count as hyperbolic it has to be larger in size than ε₂ in both, and no such range is 0.05 eV wide. Within that stretch it comes nearest at 2.81 eV, where ε is 2.2 + 7.6i across c and −2.8 + 9.8i along c.", "The remaining notes are on the crystal's structure and ground state.", "The crystal's relaxation moved far from the starting structure."]}, "run_times": {"this_property": ["r²SCAN single point with independent-particle optics (8 atoms, 800 k-points, 400-point k-mesh for the optics, 108 bands, k·p interpolation between the k-points): 66 s on 4 vCPUs (AMD EPYC)."]}}